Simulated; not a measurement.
{"formula": "KNaEuNbO5", "space_group": "P4/nmm", "property": "band gap and magnetic moments under pressure", "method": {"name": "r²SCAN, from cells of slightly less and more volume with the shape and atoms relaxed, at 0 K", "program": "dft", "known_error": "In our tests of r²SCAN on nine mostly stiff crystals without moments, the gap's dE/d ln V was on average 1.0 eV from the measured one and its dE/dP 7 meV per GPa, though a soft crystal's error per GPa can be many times that, and those tests say nothing of a magnet's slopes."}, "notes": ["The remaining notes are on the crystal's structure and ground state.", "r²SCAN puts Eu's filled 4f levels too high, which narrows the gap of a compound of divalent Eu or closes it, and its volume can be 5% too small. It also binds trivalent Eu too weakly, by about 0.6 eV for each Eu atom beyond its usual error, in our test against measurement.", "Beside the open 4f shell of trivalent Ce, Eu or Yb, the gap in r²SCAN usually opens at the 4f levels, and was 4 to 8 times too narrow in our tests on five oxides.", "r²SCAN can choose the wrong magnetic order, or give one to a crystal that really has none."], "caution": "Some of these results are doubtful; see the notes after them.", "values": {"gap_slope_with_pressure_meV_per_GPa": 12.5, "gap_slope_with_log_volume_eV": -1.02, "least_direct_gap_slope_with_log_volume_eV": -0.86, "log_moment_slope_with_log_volume": 0.08, "hydrostatic_bulk_modulus_GPa": 81.2}, "structure": {"origin_choice": 2, "cell": {"a": 5.676, "c": 8.217}, "sites": [["K", "2a", 0.75, 0.25, 0], ["Na", "2c", 0.25, 0.25, 0.2422], ["Eu", "2b", 0.75, 0.25, 0.5], ["Nb", "2c", 0.25, 0.25, 0.741], ["O", "2c", 0.25, 0.25, 0.9652], ["O", "8j", 0.0184, 0.0184, 0.6691]], "relaxed_in": "r²SCAN", "starting_structure": "a calculated one from the Materials Project"}, "ground_state": {"method": "r²SCAN", "program": "dft", "energy_above_hull_meV_per_atom": 0, "band_gap_eV": 0.83, "magnetic_order": "antiferromagnetic"}, "notes_on_the_results": {"notes": ["With 2% less and more volume (steps of 0.02 in ln V), and the shape and atoms relaxed, in the same magnetic order, the pressure changes by +1.72 and −1.53 GPa, which is a bulk modulus of 81.2 GPa. Each 1% of volume changes a by 0.25% and c by 0.50%.", "The r²SCAN gap changes by +20 meV when squeezed and by −21 meV when stretched, so dE/d ln V is −1.02 eV and dE/dP is 12.5 meV per GPa.", "The least direct gap changes by +17 meV when squeezed and by −18 meV when stretched, so its dE/d ln V is −0.86 eV and its dE/dP is 10.6 meV per GPa.", "The integral of the spin density's size, which is 0.70 μB per atom, changes by −0.16% when squeezed and by +0.16% when stretched, so d ln m/d ln V is 0.08.", "A slope of under 1 eV in the volume is within the method's error, so even its sign is unsure.", "The remaining notes are on the crystal's structure and ground state.", "Its Eu has a moment of about 6 μB, which marks it as trivalent, or nearly so. The real trivalent ion has no moment in its ground state, since its orbital moment, which is left out here, cancels its spin. r²SCAN also puts its one empty majority-spin 4f level at or just above the Fermi level, which closes any real gap or makes it far too narrow."]}, "run_times": {"this_property": ["r²SCAN relaxation in a fixed cell, 5 runs (18 atoms, 150 k-points, spin-polarised): from 27 s (2 steps) to 62 s (6 steps) on 16 vCPUs (AMD EPYC), summing to 3.4 min.", "r²SCAN single point with band energies, 3 runs (18 atoms, 150 k-points, spin-polarised): from 17 s to 29 s (both of those: bands at 16 k-points) on 16 vCPUs (AMD EPYC), summing to 68 s.", "Together these used 72 vCPU-minutes."]}}